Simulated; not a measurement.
{"formula": "Mn5NiPd6", "space_group": "Immm", "property": "Bader charges", "method": {"name": "r²SCAN, with Bader's analysis of the density", "program": "our DFT code", "known_error": "In our tests on over 100 crystals, our DFT code's and VASP's mean charges of an element differed by 0.01 e in the median, and by about 0.3 e at most, in perchlorates, where our DFT code's match a calculation with all the electrons."}, "notes": ["Sites are numbered by element in the order of the structure's list, and are given only where an element's atoms differ by 0.05 e or more.", "A Bader charge is not an oxidation state: in a salt it's usually smaller, and in an alloy it also counts how the atoms share the space.", "Our own script averages the atoms' charges, and gives any maximum of the density on a bond between two like atoms of a non-metal or metalloid to those atoms.", "Electrons between the atoms, as in an electride, count as an atom's unless the density has a maximum there.", "The remaining notes are on the crystal's structure and ground state.", "r²SCAN can give a metal moments that are too large, or that the real one lacks, and can choose the wrong order.", "r²SCAN's large moments on Mn made several metals' volumes over 5% too large in our tests."], "structure": {"cell": {"a": 3.975, "b": 7.269, "c": 11.972}, "sites": [["Mn", "2a", 0, 0, 0], ["Mn", "4i", 0, 0, 0.3394], ["Mn", "4j", 0.5, 0, 0.1675], ["Ni", "2d", 0.5, 0, 0.5], ["Pd", "4h", 0, 0.2505, 0.5], ["Pd", "8l", 0, 0.2498, 0.1663]], "relaxed_in": "r²SCAN", "starting_structure": "a calculated one from the Alexandria database"}, "values": {"mean_charges_e": {"Mn": 0.81, "Ni": 0.06, "Pd": -0.68}, "charges_of_unlike_sites_e": {"Mn1": 0.78, "Mn2": 0.84, "Mn3": 0.79}, "mean_basin_volumes_Å3": {"Mn": 11.2, "Ni": 12.3, "Pd": 17.4}}, "ground_state": {"method": "r²SCAN", "program": "our DFT code", "energy_above_hull_meV_per_atom": 31, "magnetic_order": "antiferromagnetic"}, "run_times": {"this_property": ["Our DFT code, r²SCAN single point with Bader charges (24 atoms, 270 k-points, spin-polarised): 2.3 min on 16 vCPUs (Intel Xeon)."]}}